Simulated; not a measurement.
{"formula": "Sn2GeF6", "space_group": "P-1", "property": "electronic permittivity and Born charges", "method": {"name": "HSE06 perturbation theory, with the ions held, on the structure from r²SCAN", "program": "dft", "known_error": "In our tests of HSE06 on 19 crystals without moments, the electronic permittivity was typically 2% from the measured one, and at worst 35% too low."}, "notes": ["Those differ slightly, which adds to the error of any difference between the runs, and can by itself fail a check.", "The indices and the reflectance, at normal incidence, hold well below the gap and above the vibrations, and the polarisability is by Clausius and Mossotti's relation. A single permittivity is a mean over directions, and the single index and the reflectance follow from the mean electronic permittivity. The principal indices are listed lowest first, and the birefringence is their spread.", "Tensors have x along a and y in the plane of a and b, and a Born tensor is that of the atom at its site's listed position, with a row for each direction of the field. An element's sites are numbered in the structure's order.", "The structure's stability wasn't tested in HSE06.", "The values leave out spin–orbit coupling.", "The remaining notes are on the crystal's structure and ground state.", "The gap of a halide in r²SCAN is typically 25 to 35% too narrow, by our tests."], "caution": "Some of these results are doubtful; see the notes after them.", "values": {"electronic_permittivity": 3.03, "refractive_index": 1.74, "principal_refractive_indices": [1.729, 1.74, 1.754], "birefringence": 0.025, "reflectance_below_the_gap": 0.073, "electronic_polarisability_Å3_per_formula_unit": 15.4, "electronic_permittivity_tensor": [[3.04, 0.02, -0.03], [0.02, 3.0, 0], [-0.03, 0, 3.05]], "born_charges_e": [{"site": "Sn1", "mean": 3.07, "tensor": [[3.15, 0.41, -0.3], [0.22, 3.17, -0.1], [-0.14, -0.31, 2.91]]}, {"site": "Sn2", "mean": 3.02, "tensor": [[2.9, -0.04, 0.1], [0.16, 2.89, 0], [0.15, -0.05, 3.27]]}, {"site": "Ge", "mean": 2.6, "tensor": [[2.77, -0.25, 0.11], [0, 2.53, -0.02], [-0.02, 0.1, 2.48]]}, {"site": "F1", "mean": -1.47, "tensor": [[-2.43, -0.34, -0.09], [-0.57, -1.39, -0.02], [-0.13, -0.02, -0.58]]}, {"site": "F2", "mean": -1.44, "tensor": [[-1.21, -0.07, 0.05], [0.01, -0.62, 0.01], [-0.1, 0.29, -2.49]]}, {"site": "F3", "mean": -1.49, "tensor": [[-0.62, 0.05, -0.02], [0.21, -3.32, 0.09], [-0.02, 0.04, -0.54]]}, {"site": "F4", "mean": -1.4, "tensor": [[-1.24, -0.45, -0.49], [-0.64, -1.04, -0.28], [-0.81, -0.27, -1.93]]}, {"site": "F5", "mean": -1.43, "tensor": [[-0.9, -0.24, 0.49], [-0.37, -0.76, 0.39], [0.85, 0.34, -2.61]]}, {"site": "F6", "mean": -1.46, "tensor": [[-2.42, 0.93, 0.14], [0.97, -1.47, -0.07], [0.23, -0.12, -0.51]]}]}, "structure": {"cell": {"a": 6.992, "b": 7.176, "c": 7.226, "alpha": 86.64, "beta": 85.49, "gamma": 62.11}, "sites": [["Sn", "2i", 0.0809, 0.0355, 0.2592], ["Sn", "2i", 0.4148, 0.3654, 0.2692], ["Ge", "2i", 0.2606, 0.2751, 0.8008], ["F", "2i", 0.1266, 0.3499, 0.2736], ["F", "2i", 0.1751, 1.0119, 0.5245], ["F", "2i", 0.2286, 0.6901, 0.2856], ["F", "2i", 0.3252, 0.442, 0.9493], ["F", "2i", 0.3317, 0.3984, 0.5909], ["F", "2i", 0.4404, 0.9372, 0.1949]], "relaxed_in": "r²SCAN", "starting_structure": "a calculated one from the Alexandria database"}, "ground_state": {"method": "r²SCAN", "program": "dft", "energy_above_hull_meV_per_atom": 34, "magnetic_order": "none"}, "notes_on_the_results": {"notes": ["The field's k-mesh was a little too coarse. So HSE06's response is corrected by two thirds of the change that r²SCAN shows from that mesh to a converged one, since HSE06's electronic permittivity changed by about that share in our tests. Uncorrected, the mean electronic permittivity is 3.00."]}, "run_times": {"this_property": ["HSE06 single point (18 atoms, 8 k-points): 14 s on 16 vCPUs (Intel Xeon).", "HSE06 DFPT permittivity and Born charges with their ground state (18 atoms, 8 k-points): 6.4 min on 16 vCPUs (Intel Xeon).", "r²SCAN DFPT permittivity and Born charges with their ground state (18 atoms, 8 k-points): 51 s on 16 vCPUs (Intel Xeon).", "r²SCAN DFPT permittivity and Born charges with their ground state (18 atoms, 36 k-points, further k-points of its own for the field's response): 26 s on 16 vCPUs (AMD EPYC).", "Together these used 2.1 vCPU-hours."]}}